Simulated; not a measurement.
{"formula": "CsZnPuTe3", "space_group": "Cmcm", "property": "magnetic ground state among collinear orders", "method": {"name": "r²SCAN+rVV10", "program": "dft", "known_error": "On compounds of Ce, Yb and the actinides in our tests, it told rightly whether a magnet has a net moment or is an antiferromagnet in 29 of 41, and gave moments to 30 of 43 that have no magnetic order."}, "notes": ["The moments are spins alone, and a site's is that within a sphere whose radius is about 0.4 of its atom's shortest bond.", "A label such as Te1 counts that element's sites, in the structure's order.", "The values with spin–orbit coupling rest on a further run, with no atom moved and the spins started along c. All the others leave it out. A small change in an actinide's spin doesn't show that the coupling matters little.", "A partly filled 5f shell has several states in r²SCAN, and a calculation can end in one that is up to 0.1 eV per atom above the lowest, with another gap and another ranking of the magnetic orders.", "The moments on plutonium are the spins alone, without the orbital moment, which opposes the spin and is usually as large or larger. The real moments on plutonium, and their order, may be quite different, or they may vanish. With five 5f electrons plutonium's real moment is about 1 μB at most, and with six it is zero, so a larger spin here doesn't mean a larger real moment."], "caution": "Some of these results are doubtful; see the notes after them.", "structure": {"cell": {"a": 4.449, "b": 16.677, "c": 11.865}, "sites": [["Cs", "4c", 0, 0.2572, 0.25], ["Zn", "4c", 0, 0.5412, 0.25], ["Pu", "4a", 0, 0, 0], ["Te", "4c", 0, 0.9422, 0.25], ["Te", "8f", 0, 0.3749, 0.5618]], "relaxed_in": "r²SCAN+rVV10", "starting_structure": "a calculated one from the Alexandria database"}, "values": {"magnetic_order": "ferromagnetic", "kind_of_order_is_decided_in_this_method": false, "net_moment_μB_per_formula_unit": 5.0, "magnetisation_T": 0.26, "site_moments_μB": {"Pu": 4.97, "Te1": -0.04, "Te2": -0.05}, "with_spin_orbit": {"sizes_of_spin_moments_μB": {"Pu": 4.8}, "net_spin_moment_μB_per_formula_unit": 4.87}, "without_it_on_the_same_k_points": {"sizes_of_spin_moments_μB": {"Pu": 4.97}, "net_spin_moment_μB_per_formula_unit": 5.0}, "list_of_orders": [{"order": "spins opposed in none of the Pu–Pu pairs at 4.45 Å, none at 5.93 Å and all at 8.63 Å", "energy_meV_per_magnetic_atom": -0.4}, {"order": "parallel spins", "energy_meV_per_magnetic_atom": 0}, {"order": "spins opposed in none of the Pu–Pu pairs at 4.45 Å, half at 5.93 Å and all at 8.63 Å", "energy_meV_per_magnetic_atom": 2.7}, {"order": "spins opposed in none of the Pu–Pu pairs at 4.45 Å, half at 5.93 Å and none at 8.63 Å", "energy_meV_per_magnetic_atom": 3.4}, {"order": "spins opposed in none of the Pu–Pu pairs at 4.45 Å, all at 5.93 Å and all at 8.63 Å", "energy_meV_per_magnetic_atom": 5.2}]}, "ground_state": {"method": "r²SCAN+rVV10", "program": "dft", "energy_above_hull_meV_per_atom": 0}, "notes_on_the_results": {"notes": ["By their coarse meshes of k-points, the list's energies can be several meV off.", "The magnetic order is undecided, since the lowest states are too close to rank with confidence. One of them has opposed spins and no net moment, and the values are for another. The pairs that Te bridges at over 140° are Pu–Te–Pu at 5.93 Å (144°).", "No state is clearly lower than this one, of those found from nine collinear starts. The list's distances and energies, per Pu, are from rougher runs with fewer k-points, on the structure relaxed from parallel spins. With the full k-points, and relaxed only where that promised a gain, the best other state lies 0.1 meV per Pu lower. That is so slight that parallel spins are shown by convention. The gap depends on the order: in r²SCAN+rVV10 and on the same k-points, another state, with opposed spins and no net moment, has a gap that is 0.06 eV wider. In the rougher runs, an opposed order at +2.7 meV per Pu has a gap in r²SCAN+rVV10 that is 0.30 eV wider than parallel spins'. The list leaves out further states, from +6.7 up.", "In r²SCAN+rVV10, a gap as narrow as this crystal's is often half the real one, or less."]}}